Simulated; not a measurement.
{"formula": "CuPt2RhO6", "space_group": "Cmmm", "property": "orbital make-up of the electronic states", "method": {"name": "r²SCAN+U (U = 3 eV on Cu), with Löwdin's projections of the states", "program": "our DFT code", "known_error": "In our tests on eleven compounds of Cr to Ni, VASP's U, which acts on other orbitals than our DFT code's, gave the d states 1 to 9 points more of the valence edge, in one made the lowest empty state another band's, and moved the d states' centre up by up to 0.4 eV and the anion's p down by up to 0.6 in the five where those were compared, while another choice of orbitals often changes a share by 10 to 60% of itself."}, "notes": ["Our DFT code projects the states on free atoms' orbitals, made orthogonal by Löwdin's method, and our own script averages over energy, so counts and shares are approximate.", "A shell's centre is the mean energy of the middle 80% of its filled states, over all its element's atoms, and its marks are the means around their 10% and 90% points. Its count includes its share of the bonds, so a formally empty shell has one too.", "What a shell has below the lowest energy that is counted, as in the 2s bands of N, O and F, is left out, so its count can be short.", "Energies are from the Fermi level, and states are counted down to −12 eV. A shell may have gaps between its marks, so its centre is a mean and needn't be a level. Weight in a distant band can pull a mark far out, and the centre too.", "The U lowers the filled states of the shell that it acts on and raises the empty ones, so these figures depend on its size.", "Densities of states are of both spins, and are converged to about 5%, except beside narrow peaks and in dips. Those at the Fermi level are averaged over about 0.1 eV, so beside a steep edge they take in its tail.", "The rest of the states lies in shells that aren't named, such as most elements' outer s, or in no orbital, as between the atoms. Most metals' empty p shells aren't projected on, so their neighbours' counts and shares take in part of that weight.", "These states are calculated without spin–orbit coupling, which would split Pt 5d.", "The remaining notes are on the crystal's structure and ground state.", "The magnetic orders were compared without spin–orbit coupling, which is strong on Rh, and can change which is lowest.", "r²SCAN+U can choose the wrong magnetic order, or give one to a crystal that really has none."], "caution": "The crystal's structure or ground state is in some doubt; see the notes after the results.", "values": {"filled_shells": {"Cu 3d": {"electrons_per_atom": 9.3, "centre_eV": -4.04, "lower_mark_eV": -6.0, "upper_mark_eV": -2.5}, "Pt 5d": {"electrons_per_atom": 7.7, "centre_eV": -4.5, "lower_mark_eV": -8.1, "upper_mark_eV": -1.6}, "Rh 4d": {"electrons_per_atom": 7.5, "centre_eV": -2.54, "lower_mark_eV": -7.1, "upper_mark_eV": -0.7}, "O 2p": {"electrons_per_atom": 4.9, "centre_eV": -5.15, "lower_mark_eV": -8.1, "upper_mark_eV": -1.8}}, "states_at_the_fermi_level_per_eV_per_atom": 0.36, "mean_states_per_eV_per_atom_in_ranges_from_the_fermi_level": {"−1.5 to 0 eV": 0.45, "−0.3 to 0 eV": 0.2, "0 to 0.3 eV": 0.36, "0 to 1.5 eV": 0.24}, "shares_at_the_fermi_level_percent": {"Rh 4d": 46, "O 2p": 24, "Cu 3d": 14, "Pt 5d": 9, "the rest": 7}, "states_at_the_fermi_level_per_eV_per_atom_of_its_element": {"Cu 3d": 0.51, "Pt 5d": 0.17, "Rh 4d": 1.68, "O 2p": 0.14}}, "structure": {"cell": {"a": 7.116, "b": 10.037, "c": 3.109}, "sites": [["Cu", "2a", 0, 0, 0], ["Pt", "4f", 0.25, 0.25, 0.5], ["Rh", "2b", 0.5, 0, 0], ["O", "4j", 0, 0.1449, 0.5], ["O", "8p", 0.2002, 0.3699, 0]], "relaxed_in": "r²SCAN+U (U = 3 eV on Cu)", "starting_structure": "a calculated one from the Open Quantum Materials Database"}, "ground_state": {"method": "r²SCAN+U", "program": "our DFT code", "energy_above_hull_meV_per_atom": 81, "magnetic_order": "ferromagnetic", "kind_of_order_is_decided_in_this_method": false}, "notes_on_the_results": {"notes": ["Within 1.5 eV of the Fermi level the density of states, per eV and atom and averaged over about 0.1 eV, is highest (1.14) at the lower end of that range. Within 1.5 eV of the Fermi level it is lowest (0.057) at −0.40 eV.", "The remaining notes are on the crystal's structure and ground state.", "The magnetic order is undecided, since the lowest states are too close to rank with confidence.", "The electrons with a U may settle in several states, and this is the lowest that a search found in this cell.", "The crystal comes out as a metal with its U, which suits insulators: a U favours moments, and an order of charges or orbitals that would open a gap can be missed."]}, "run_times": {"this_property": ["Our DFT code, r²SCAN+U single point with density of states (10 atoms, 396 k-points, 3,024-point k-mesh for the density of states, spin-polarised): 54 s on 16 vCPUs (AMD EPYC)."]}}